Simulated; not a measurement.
{"series": "Guests making the same hops into vacancies of amorphous Ru₄₆W₂₈N₂₆, in which only the guest changes", "guest": "B", "host": "amorphous Ru₄₆W₂₈N₂₆", "what": "One B atom on a site of Ru or W, hopping into a vacancy of that site's element beside it. A real glass needn't diffuse by vacancies, which can close up, above all when it's warm.", "method": "Plane-wave PAW DFT in our DFT code, in neutral cells at the host's own lattice, with a Gaussian smearing of 0.1 eV and no vibrational terms. r²SCAN relaxed the atoms to about 0.025 eV/Å, and ran climbing-image elastic bands to 0.06, at the one k-point (¼, ¼, ¼) and without the program's default test that a top has only one unstable direction. Its energies are single points with a search for lower electronic states, on a shifted 2×2×2 mesh, with a smooth cutoff centred on 510 eV, and are extrapolated to no smearing. PBEsol and RPBE have the same structures, scaled to the host's volume in that functional, with no relaxation or search of their own, so a very low barrier can come out negative. They start from r²SCAN's state, or for a foreign guest from V to Ni afresh, with a moment on it.", "search": "The learned potential PET-MAD-S 1.6 tried 24 random vacancies, each with up to three of its nearest like atoms. 22 stayed open at both ends of a hop with a barrier, and each took its easiest such hop. r²SCAN ran 12 of them for the host's own atom, and these are among those that it confirmed. So they aren't a fair sample of all its sites, and probably favour that atom over a guest. A guest starts from that atom's band. The potential also relaxed three bowed paths for it, and r²SCAN ran the lowest that went another way, if that was about as low. Other neighbours' hops, and the vacancy's way back round the guest, weren't tried.", "definitions": "The substitution energy is that of exchanging a host atom for the guest, with both elements as reservoirs. It and the binding count from any lower state to which the host relaxed once its atom was put back (host_settled_by_eV). A vacancy's formation energy is against its own element too. The binding is positive where the guest makes the vacancy cheaper to form. The barrier is the path's top over its start. The activation over the host's own atom is the guest's barrier, less that atom's on the same hop and less the binding. An element's reference is its crystal, relaxed in each functional: α-rhombohedral B; hexagonal close-packed Ru; body-centred cubic W. A rate is (kT/h) exp(−barrier/kT), with that prefactor assumed, for a guest that is already at the start. It ignores the hop back, and so is no rate of diffusion. Neighbours lie within 0.45 Å of the sum of the two covalent radii. Charges and volumes are Bader's, and are null where the program warned of unstable basins at or beside the guest, and for Be, whose charges proved erratic. Moments are Hirshfeld's, and in a host that is otherwise no magnet a small one on the cell alone may be an artefact. atoms_near lists those within 3.6 Å of the guest, by their x, y and z from it in Å. band is at the one k-point, and gives each image's distance of the guest from its start in Å, and its energy in eV. Of the other bands, an unfinished one was usually stopped as too high, so its top is no saddle, and one to no well ends under 0.05 eV below its top. band's_warnings are the program's own codes. estimated_change_at_a_relaxed_volume_eV comes from the pressures and the bulk modulus, and isn't included in any value.", "lab_check": "This sort of host hasn't been checked. In metallic glasses, changes between guests in the main method's mean activation over the host's own atom missed those in measured activation energies of diffusion by 105% of their size.", "known_errors": "Sites differ, and one guest's barriers in one host scatter by a median 60% of their mean. A missed path leaves a barrier too high. Twice as many bowed paths from another seed moved 48 barriers by a mean of 0.000 eV (0.0% of their mean size). Going from the one k-point to the mesh moved 1309 barriers of voids and vacancies by a mean of 0.05 eV (5% of their mean size), and a 3×3×3 mesh then moved 16 voids' barriers by a mean of 0.02 eV (1% of their mean size). VASP's r²SCAN, on the same structures, differed from 23 barriers by a mean of 0.005 eV (0.5% of their mean size). The test of a top's order left 13 voids' barriers unchanged, 12 of them in metallic glasses. Three more, in trial cells of nitrides, gave no comparison, as the repeat found a lower start. No larger cell was tried.", "the_host": {"cells": "3 periodic cells with no surface, chosen from four or five for a low energy and no strong Bragg peak, though so small a cell can be partly ordered or demixed. Learned potentials quenched them from the melt (NEP89, under 1 GPa, at about 9 and 30 K/ps; PET-MAD-S 1.6 at about 200 K/ps), with springs to keep hot anions from pairing. The learned PET-MAD-S 1.6 annealed each briefly and kept whichever of 400 or more local disturbances, swaps of unlike atoms among them, lowered it, and r²SCAN relaxed it to about zero stress. Such a glass can still settle further, and a deposited film can be more porous, less pure or crystalline.", "atoms_in_a_cell": {"N": 28, "Ru": 50, "W": 30}, "in_r²SCAN_without_spin": {"density_g_cm3": 13.04, "one_cell's_rough_bulk_modulus_GPa": 260, "states_at_the_Fermi_level_per_eV_and_atom": 0.58, "mean_Bader_charges_e": {"N": -1.32, "Ru": -0.07, "W": 1.34}}}, "over_the_hops": {"on_Ru_sites": {"substitution_energy_eV": {"count": 2, "mean": {"r²SCAN": -0.18, "PBEsol": 0.01, "RPBE": -0.13}, "r²SCAN's_range": [-0.32, -0.04], "r²SCAN's_standard_error": 0.14, "methods'_agreement_beyond_0.05_eV": {"on_each_member's_sign": {"agree": 1, "disagree": 0, "too_close_to_tell": 1}, "on_each_pair's_order": {"agree": 1, "disagree": 0}}}, "binding_to_the_vacancy_eV": {"count": 1, "mean": {"r²SCAN": -0.03, "PBEsol": 0.02, "RPBE": -0.04}, "methods'_agreement_beyond_0.05_eV": {"on_each_member's_sign": {"agree": 0, "disagree": 0, "too_close_to_tell": 1}}}, "barrier_eV": null, "activation_over_the_host's_own_atom_eV": null}, "on_W_sites": {"substitution_energy_eV": {"count": 2, "mean": {"r²SCAN": 1.27, "PBEsol": 1.46, "RPBE": 1.23}, "r²SCAN's_range": [1.06, 1.49], "r²SCAN's_standard_error": 0.22, "methods'_agreement_beyond_0.05_eV": {"on_each_member's_sign": {"agree": 2, "disagree": 0}, "on_each_pair's_order": {"agree": 1, "disagree": 0}}}, "binding_to_the_vacancy_eV": null, "barrier_eV": {"count": 1, "mean": {"r²SCAN": 2.07, "PBEsol": 1.99, "RPBE": 1.94}, "methods'_agreement_beyond_0.05_eV": {"on_each_member's_sign": {"agree": 1, "disagree": 0}}}, "activation_over_the_host's_own_atom_eV": null}}, "hops": [{"hop": 1, "cell": 1, "between_sites_of": "W", "no_binding": "Beside the vacancy the guest led to an arrangement that is lower for the host's own atom too, and that gain would count as binding.", "doubts": ["Some of these results are doubtful; see the notes after them."], "barrier_eV": {"r²SCAN": 2.07, "PBEsol": 1.99, "RPBE": 1.94}, "end_over_start_eV": {"r²SCAN": 1.37, "PBEsol": 1.52, "RPBE": 1.32}, "substitution_energy_eV": {"r²SCAN": 1.06, "PBEsol": 1.18, "RPBE": 1.05}, "barrier_of_the_host's_own_atom_eV": {"r²SCAN": 1.16, "PBEsol": 1.02, "RPBE": 1.23}, "vacancy's_formation_energy_with_no_guest_eV": {"PBEsol": 1.94, "RPBE": 1.07}, "log10_of_the_hop's_rate_per_s": {"100 °C": {"r²SCAN": -15.0, "PBEsol": -14.0, "RPBE": -13.3, "spread": 1.7}, "400 °C": {"r²SCAN": -2.3, "PBEsol": -1.8, "RPBE": -1.4, "spread": 0.9}}, "in_r²SCAN": {"with_no_vacancy": {"distance_from_the_site_Å": 0.9, "neighbours": {"N": {"count": 2, "shortest_Å": 1.47, "mean_Å": 1.48}, "Ru": {"count": 2, "shortest_Å": 2.28, "mean_Å": 2.39}, "W": {"count": 3, "shortest_Å": 2.55, "mean_Å": 2.64}}, "charge_e": 1.4, "volume_Å³": 4.6, "moment_μB": 0.0}, "at_the_start": {"neighbours": {"N": {"count": 2, "shortest_Å": 1.44, "mean_Å": 1.46}, "Ru": {"count": 1, "shortest_Å": 2.27, "mean_Å": 2.27}, "W": {"count": 1, "shortest_Å": 2.37, "mean_Å": 2.37}}, "charge_e": 1.44, "volume_Å³": 4.9, "moment_μB": 0.0, "atoms_near": "N 0.79 -1.15 0.37; N 0.62 1.31 0.24; Ru -2.22 -0.21 -0.41; W -1.22 1.71 1.09; Ru -1.27 1.41 -2.18; Ru -0.02 -2.34 1.81; Ru 0.79 -2.76 -0.77; W 0.96 2.73 -1.09; Ru -1.76 -2.60 -0.22; W -0.95 -1.29 -2.74; Ru -2.17 -1.00 2.27; Ru 2.45 -1.86 1.30; Ru 1.42 2.43 1.89"}, "at_the_top": {"neighbours": {"N": {"count": 1, "shortest_Å": 1.39, "mean_Å": 1.39}, "Ru": {"count": 1, "shortest_Å": 2.27, "mean_Å": 2.27}, "W": {"count": 2, "shortest_Å": 2.32, "mean_Å": 2.42}}, "charge_e": 0.91, "volume_Å³": 6.6, "moment_μB": 0.0}, "moving_most_across_the_top": "the guest", "at_the_end": {"neighbours": {"N": {"count": 3, "shortest_Å": 1.5, "mean_Å": 1.52}, "Ru": {"count": 1, "shortest_Å": 2.55, "mean_Å": 2.55}, "W": {"count": 2, "shortest_Å": 2.45, "mean_Å": 2.48}}, "charge_e": 1.95, "volume_Å³": 2.8, "moment_μB": 0.0}, "jump_Å": 3.25, "neighbours_left_behind": 4, "other_atoms_that_moved_over_1_Å": ["N 1.2"], "band": [[0.0, 0.0], [0.7, 0.53], [1.2, 1.11], [1.6, 0.39], [1.6, 0.52], [2.0, 2.02], [2.8, 1.52], [3.2, 0.9], [3.2, 1.41], [3.2, 1.38]], "band's_warnings": ["neb_end_point"], "other_bands'_tops_eV": ["2.02"], "moved_with_spin": false, "rise_in_the_cell's_pressure_from_start_to_top_GPa": -0.54, "estimated_change_at_a_relaxed_volume_eV": {"barrier": -0.03}}, "notes_on_the_results": {"doubts": ["At the start, a host atom lies over 1 Å from its place in the hop of the host's own atom.", "At the end, the guest lies over 1 Å from its place in the hop of the host's own atom."]}}, {"hop": 2, "cell": 1, "between_sites_of": "W", "no_barrier": "From both sites the guest relaxed to within 1 Å of one place, so it makes no hop between them.", "left_the_site": "With no vacancy beside it, the guest slid 1.0 Å off the site.", "no_binding": "The guest's places with and without the vacancy are 1.5 Å apart, so the difference between two sites might count as binding.", "doubts": ["At the start, the guest lies over 1 Å from its place in the hop of the host's own atom."], "substitution_energy_eV": {"r²SCAN": 1.49, "PBEsol": 1.74, "RPBE": 1.41}, "barrier_of_the_host's_own_atom_eV": {"r²SCAN": 1.44, "RPBE": 1.39}, "in_r²SCAN": {"with_no_vacancy": {"distance_from_the_site_Å": 1.0, "neighbours": {"N": {"count": 2, "shortest_Å": 1.45, "mean_Å": 1.49}, "Ru": {"count": 3, "shortest_Å": 2.22, "mean_Å": 2.33}, "W": {"count": 1, "shortest_Å": 2.72, "mean_Å": 2.72}}, "charge_e": 1.46, "volume_Å³": 4.6, "moment_μB": 0.0}, "at_the_start": {"neighbours": {"N": {"count": 3, "shortest_Å": 1.43, "mean_Å": 1.46}}, "charge_e": 2.3, "volume_Å³": 1.9, "moment_μB": 0.0}}}, {"hop": 3, "cell": 2, "between_sites_of": "Ru", "no_barrier": "From both sites the guest relaxed to within 1 Å of one place, so it makes no hop between them.", "left_the_site": "With no vacancy beside it, the guest slid 1.6 Å off the site.", "doubts": ["At the start, the guest lies over 1 Å from its place in the hop of the host's own atom."], "substitution_energy_eV": {"r²SCAN": -0.04, "PBEsol": 0.22, "RPBE": 0.11}, "binding_to_the_vacancy_eV": {"r²SCAN": -0.03, "PBEsol": 0.02, "RPBE": -0.04}, "barrier_of_the_host's_own_atom_eV": {"r²SCAN": 1.18, "PBEsol": 1.12, "RPBE": 1.26}, "vacancy's_formation_energy_with_no_guest_eV": {"r²SCAN": 0.17, "PBEsol": 0.48, "RPBE": 0.08}, "in_r²SCAN": {"with_no_vacancy": {"distance_from_the_site_Å": 1.6, "neighbours": {"N": {"count": 1, "shortest_Å": 1.47, "mean_Å": 1.47}, "Ru": {"count": 4, "shortest_Å": 2.08, "mean_Å": 2.21}, "W": {"count": 1}}, "charge_e": 0.65, "volume_Å³": 6.4, "moment_μB": 0.0}, "at_the_start": {"neighbours": {"N": {"count": 1, "shortest_Å": 1.43, "mean_Å": 1.43}, "Ru": {"count": 3, "shortest_Å": 2.11, "mean_Å": 2.25}, "W": {"count": 1, "shortest_Å": 2.89, "mean_Å": 2.89}}, "charge_e": 0.8, "volume_Å³": 7.3, "moment_μB": 0.0}}}, {"hop": 4, "cell": 3, "between_sites_of": "Ru", "no_barrier": "Beside this guest, a host atom (N) moved into the vacancy, so the guest doesn't make this hop.", "left_the_site": "With no vacancy beside it, the guest slid 1.3 Å off the site.", "no_binding": "The vacancy didn't stay open beside this guest.", "substitution_energy_eV": {"r²SCAN": -0.32, "PBEsol": -0.2, "RPBE": -0.36}, "barrier_of_the_host's_own_atom_eV": {"r²SCAN": 0.61, "PBEsol": 0.64, "RPBE": 0.46}, "in_r²SCAN": {"with_no_vacancy": {"distance_from_the_site_Å": 1.3, "neighbours": {"N": {"count": 1, "shortest_Å": 1.43, "mean_Å": 1.43}, "Ru": {"count": 4, "shortest_Å": 2.15, "mean_Å": 2.4}, "W": {"count": 2, "shortest_Å": 2.48, "mean_Å": 2.61}}, "charge_e": 0.76, "volume_Å³": 6.3, "moment_μB": 0.0}, "at_the_start": {"neighbours": {"N": {"count": 1, "shortest_Å": 1.43, "mean_Å": 1.43}, "Ru": {"count": 3, "shortest_Å": 2.08, "mean_Å": 2.15}, "W": {"count": 1, "shortest_Å": 2.58, "mean_Å": 2.58}}, "charge_e": 0.82, "volume_Å³": 6.2, "moment_μB": 0.0, "atoms_near": "N 0.00 -1.34 0.51; Ru -0.87 1.20 -1.45; Ru 1.76 0.86 -0.84; Ru 0.05 2.10 0.81; W 2.06 -1.47 0.50; Ru 0.34 -1.41 2.60; W -2.72 1.31 0.65; W 1.89 0.82 2.37; W -1.27 -2.85 0.80; N -2.34 -2.12 -0.77; Ru -0.58 1.22 3.06; Ru -3.25 -1.23 0.89; Ru 2.15 -1.42 -2.51"}}}], "run_times": ["r²SCAN relaxations and elastic bands in our DFT code, for a hop into a vacancy, 3 runs (107 atoms): 35 to 79 s each on one H200.", "searches for lower electronic states, and single points in r²SCAN, PBEsol and RPBE, in our DFT code, 6 runs (107 to 108 atoms): 39 to 167 s each on one H200.", "a search for paths on the learned potential PET-MAD-S 1.6, 4 runs (107 atoms): 64 to 806 s each on 4 vCPUs (AMD EPYC).", "r²SCAN relaxations and elastic bands in our DFT code, for a hop into a vacancy, 5 runs (107 atoms): 24 to 128 s each on one H100.", "searches for lower electronic states, and single points in r²SCAN, PBEsol and RPBE, in our DFT code, 9 runs (107 to 108 atoms): 43 to 114 s each on one H100.", "r²SCAN relaxations in our DFT code, of a guest on the host's site, 4 runs (108 atoms): 364 to 448 s each on 8 vCPUs (AMD EPYC 9755).", "r²SCAN relaxation of an element's crystal in our DFT code, 3 runs (1 to 12 atoms): 8 to 12 s each on 8 vCPUs (AMD EPYC).", "PBEsol relaxation of an element's crystal in our DFT code, 3 runs (1 to 12 atoms): 7 to 9 s each on 8 vCPUs (AMD EPYC).", "RPBE relaxation of an element's crystal in our DFT code, 3 runs (1 to 12 atoms): 7 to 8 s each on 8 vCPUs (AMD EPYC)."]}